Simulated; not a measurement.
{"formula": "Li4Au2CdAl", "space_group": "P-4m2", "property": "relaxed structure and formation energy", "method": {"name": "r²SCAN", "program": "our DFT code", "known_error": "On alloys and other crystals with few anions or none in our tests, it missed measured formation enthalpies by 0.05 eV per atom and volumes by 1.5% on average. Its competing phases and elements may have used any of our builds. Put on one zero, their energies agreed within 0.13 meV per atom in nine of ten, but about one magnetic run in fifty ended in another state."}, "notes": ["A learned potential took the relaxation's first steps, and DFT finished it. No distortion of lower symmetry was looked for, except any that an order of spins or orbitals brings, so the crystal may be unstable against one.", "The values with spin–orbit coupling rest on a further run, with no atom moved. All the others leave it out. In our tests on six compounds, our DFT code and VASP differed by 0.01 eV per atom on average in the coupling's effect on the formation energy.", "The hull is built from a list of measured and predicted phases of these elements, in the same method. Most of those were relaxed by a learned potential and then loosely by DFT, which in a few left the potential's cell as it was.", "In our tests the cohesive energies of 22 transition metals missed by 0.4 eV per atom on average, and a compound carries its elements' errors in proportion.", "The states at the Fermi level are averaged over about 0.1 eV.", "A label such as Li1 counts that element's sites, in the structure's order.", "The formation energy is relative to bcc Li, fcc Au, hcp Cd and fcc Al.", "Our list of phases has no other structure of this formula, so none was compared."], "values": {"formation_energy_eV_per_atom": -0.481, "energy_above_hull_meV_per_atom": 0, "cohesive_energy_eV_per_atom": 2.71, "band_gap_eV": 0.0, "states_at_fermi_level_per_eV_per_atom": 0.3, "unenhanced_sommerfeld_coefficient_mJ_per_K2_per_mol_of_atoms": 0.7, "density_g_per_cm3": 7.4, "volume_Å3_per_atom": 15.74, "magnetic_order": "none", "formation_energy_with_spin_orbit_eV_per_atom": -0.494, "band_gap_with_spin_orbit_eV": 0.0, "states_at_fermi_level_with_spin_orbit_per_eV_per_atom": 0.3, "dimensions_of_bonding": 3, "is_polar": false, "nearest_neighbours_Å": {"Au–Al": 2.63, "Li–Au": 2.63, "Li–Li": 2.71, "Li–Cd": 2.76}, "neighbours": {"Li1": "4 Li at 2.76 Å, 4 Au at 2.85 Å and 4 Cd at 3.12 Å", "Li2": "4 Au at 2.63 Å and 4 Li at 2.71 Å", "Li3": "4 Li (2 at 2.71 and 2 at 2.76 Å), 2 Al at 2.71 Å, 2 Cd at 2.76 Å and 5 Au (1 at 3.00 and 4 at 3.12 Å)", "Au": "9 Li at 2.63 to 3.12 Å, 2 Al at 2.63 Å and 2 Cd at 2.85 Å", "Cd": "8 Li (4 at 2.76 and 4 at 3.12 Å) and 4 Au at 2.85 Å", "Al": "4 Au at 2.63 Å and 4 Li at 2.71 Å"}, "lowest_mixture_of_other_formulas": [{"formula": "Li2AuAl", "space_group": "F-43m", "share_of_atoms": 0.5, "formation_energy_eV_per_atom": -0.523, "structure_is_by_analogy": true}, {"formula": "Li2AuCd", "space_group": "I-4m2", "share_of_atoms": 0.5, "formation_energy_eV_per_atom": -0.43, "structure_is_from": "Alexandria"}], "energy_above_that_mixture_meV_per_atom": -5}, "structure": {"cell": {"a": 4.413, "c": 6.464}, "sites": [["Li", "1a", 0, 0, 0], ["Li", "1c", 0.5, 0.5, 0.5], ["Li", "2g", 0, 0.5, 0.2568], ["Au", "2g", 0, 0.5, 0.7205], ["Cd", "1b", 0.5, 0.5, 0], ["Al", "1d", 0, 0, 0.5]], "relaxed_in": "r²SCAN", "before_relaxation": {"source": "a calculated one from the Open Quantum Materials Database", "space_group": "P-4m2", "cell": {"a": 4.46, "c": 6.349}, "sites": [["Li", "1a", 0, 0, 0], ["Li", "1c", 0.5, 0.5, 0.5], ["Li", "2g", 0, 0.5, 0.2553], ["Au", "2g", 0, 0.5, 0.7204], ["Cd", "1b", 0.5, 0.5, 0], ["Al", "1d", 0, 0, 0.5]]}}, "notes_on_the_results": {"notes": ["The relaxed crystal is itself among the listed phases, one from OQMD.", "No lower state came from starting with parallel spins."]}, "run_times": {"relaxation_and_ground_state": ["The learned potential PET-MAD, first guess at the structure, which DFT may not use (8 atoms): 17 s on 4 vCPUs (AMD EPYC).", "Our DFT code, r²SCAN single point, 5 runs (8 atoms): from 5 s (72 k-points, spin-polarised) to 9 s (720 k-points) on 4 vCPUs (AMD EPYC), summing to 33 s.", "Our DFT code, r²SCAN relaxation (8 atoms, 294 k-points, 5 steps): 8 s on 4 vCPUs (AMD EPYC).", "Our DFT code, r²SCAN single point with band energies (8 atoms, 384 k-points, bands at 179 k-points): 10 s on 4 vCPUs (AMD EPYC).", "Our DFT code, r²SCAN single point with density of states (8 atoms, 245 k-points, 1,960-point k-mesh for the density of states): 8 s on 4 vCPUs (AMD EPYC).", "Our DFT code, r²SCAN+SOC single point with density of states (8 atoms, 245 k-points, 1,960-point k-mesh for the density of states): 28 s on 16 vCPUs (Intel Xeon).", "Together these used 13 vCPU-minutes."]}}